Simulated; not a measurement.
{"formula": "CCl3F", "space_group": "Pbca", "property": "relaxed structure and formation energy", "method": {"name": "r²SCAN+rVV10", "program": "dft", "known_error": "On crystals of molecules or chains in our tests, it missed measured formation enthalpies by 0.07 eV per atom and volumes by 3% on average. Its competing phases and elements may have used any of our builds. Put on one zero, their energies agreed within 0.13 meV per atom in nine of ten, but about one magnetic run in fifty ended in another state."}, "notes": ["The hull is built from a list of measured and predicted phases of these elements, in the same method. Most of those were relaxed by a learned potential and then loosely by DFT, which in a few left the potential's cell as it was.", "The cohesive energy is relative to free atoms, and not to free molecules.", "A label such as Cl1 counts that element's sites, in the structure's order.", "The formation energy is relative to graphite, Cl₂ molecules and F₂ molecules.", "Our list of phases has no other structure of this formula, so none was compared.", "In a crystal of molecules, the gap in r²SCAN+rVV10 was typically 35 to 45% narrower than by G₀W₀ in our tests."], "values": {"formation_energy_eV_per_atom": -0.724, "energy_above_hull_meV_per_atom": 20, "cohesive_energy_eV_per_atom": 3.23, "band_gap_eV": 5.07, "gap_is_direct": true, "least_direct_gap_eV": 5.07, "density_g_per_cm3": 2.15, "volume_Å3_per_atom": 21.25, "magnetic_order": "none", "dimensions_of_bonding": 0, "is_polar": false, "nearest_neighbours_Å": {"C–F": 1.34, "C–Cl": 1.77}, "neighbours": {"C": "1 F at 1.34 Å and 3 Cl at 1.77 Å", "Cl1": "1 C at 1.77 Å", "Cl2": "1 C at 1.77 Å", "Cl3": "1 C at 1.77 Å", "F": "1 C at 1.34 Å"}, "lowest_mixture_of_other_formulas": [{"formula": "CCl4", "space_group": "C2/c", "share_of_atoms": 0.75, "formation_energy_eV_per_atom": -0.313, "structure_is_from": "the Materials Project"}, {"formula": "CF4", "space_group": "C2/c", "share_of_atoms": 0.25, "formation_energy_eV_per_atom": -2.036, "structure_is_from": "the Materials Project"}], "energy_above_that_mixture_meV_per_atom": 20}, "structure": {"cell": {"a": 5.91, "b": 9.607, "c": 14.97}, "sites": [["C", "8c", 0.1069, 0.0838, 0.1436], ["Cl", "8c", 0.0274, 0.0754, 0.8307], ["Cl", "8c", 0.0624, 0.6842, 0.4298], ["Cl", "8c", 0.1241, 0.5542, 0.0957], ["F", "8c", 0.1353, 0.156, 0.2194]], "relaxed_in": "r²SCAN+rVV10", "before_relaxation": {"source": "a calculated one from the Materials Project", "space_group": "Pbca", "cell": {"a": 5.97, "b": 9.723, "c": 15.918}, "sites": [["C", "8c", 0.099, 0.0881, 0.1389], ["Cl", "8c", 0.0327, 0.0671, 0.8336], ["Cl", "8c", 0.0605, 0.679, 0.4362], ["Cl", "8c", 0.1279, 0.5587, 0.1013], ["F", "8c", 0.1141, 0.1676, 0.2089]]}}, "notes_on_the_results": {"notes": ["DFT reaches this structure both by itself and after a learned potential has taken the relaxation's first steps. No distortion of lower symmetry was looked for, except any that an order of spins or orbitals brings, so the crystal may be unstable against one.", "The strongest bonds, judged by their lengths, form separate CCl₃F groups, and the shortest contact between those is F–F at 3.09 Å.", "No moments survive from a start with parallel spins.", "The band gap is direct, at a point near k = (0.4, 0, 0). The valence bands are as high at the zone-boundary point k = (0.5, 0, 0), to within 0.01 eV. Here k is in the reciprocal axes of the conventional cell."]}, "run_times": {"relaxation_and_ground_state": ["The learned potential PET-MAD, first guess at the structure, which DFT may not use (40 atoms): 14 s on 4 vCPUs (Intel Xeon).", "r²SCAN+rVV10 single point, 2 runs (40 atoms, 12 k-points, spin-polarised): 20 to 36 s each on 16 vCPUs (Intel Xeon).", "r²SCAN+rVV10 relaxation, 5 runs (40 atoms): from 13 s (8 k-points, 5 steps) to 42 s (12 k-points, 11 steps) on 16 vCPUs (Intel Xeon), summing to 1.9 min.", "r²SCAN+rVV10 single point with band energies, 2 runs (40 atoms, 12 k-points): 17 s (bands at 14 k-points) and 22 s (bands at 40 k-points) on 16 vCPUs (Intel Xeon).", "Together these used 57 vCPU-minutes."]}}